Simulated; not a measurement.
{"formula": "CaSb2O6", "space_group": "P-31m", "property": "Seebeck coefficient against doping and temperature", "of": {"carriers": "electrons"}, "method": {"name": "Boltzmann equation at a constant relaxation time, on HSE06's bands with spin–orbit coupling, as our own script fitted them to its levels and r²SCAN's", "program": "The DFT code and BoltzTraP2 26.3.1"}, "notes": ["BoltzTraP2 interpolated the bands from 75 k-points that symmetry leaves distinct, and misses further points near the edges by about 4 meV.", "Each mass is that of one parabolic band with as many electrons and the same conductivity or Seebeck coefficient.", "The values without an axis are for grains of all orientations side by side.", "While one sign of carrier conducts, the coefficient depends on how the relaxation time changes with energy, and not on its length. The second set of values has scattering in proportion to the density of states, which in doped crystals missed measurements by more, nearly always falling short, and sometimes had the wrong sign.", "The highest power factor is sought among the dopings of 10¹⁷ to 10²¹ per cm³ that give the coefficient the carriers' own sign, and leave the Fermi level within 0.5 eV of the gap.", "Doping only moves the Fermi level in the static crystal's bands, which is crude at 10²¹ per cm³. Phonon drag and polarons are left out, and whether the crystal can be so doped or so heated isn't calculated.", "The remaining notes are on the crystal's structure and ground state.", "The gap in r²SCAN is typically 20 to 30% too narrow, by our tests."], "caution": "Some of these results are doubtful; see the notes after them.", "structure": {"cell": {"a": 5.257, "c": 5.032}, "sites": [["Ca", "1a", 0, 0, 0], ["Sb", "2d", "1/3", "2/3", 0.5], ["O", "6k", 0.3682, 0, 0.2832]], "relaxed_in": "r²SCAN", "starting_structure": "a measured one from the Crystallography Open Database"}, "values": {"net_doping_per_cm3": [1e+18, 1e+19, 1e+20, 1e+21], "seebeck_coefficient_microvolt_per_K": {"300 K": [-379, -191, -58, null], "600 K": [-470, -275, -108, null], "900 K": [-524, -328, -148, null]}, "seebeck_coefficient_with_scattering_by_density_of_states_microvolt_per_K": {"300 K": [-329, -148, -35, null], "600 K": [-420, -227, -71, null], "900 K": [-472, -276, -103, null]}, "seebeck_coefficient_by_axis_microvolt_per_K": {"a": {"300 K": [-379, -191, -58, null], "600 K": [-470, -276, -109, null], "900 K": [-525, -329, -149, null]}, "c": {"300 K": [-378, -190, -57, null], "600 K": [-468, -274, -106, null], "900 K": [-521, -325, -145, null]}}, "conductivity_over_relaxation_time_1e18_per_ohm_m_s": {"300 K": [0.068, 0.67, 6.3, null], "600 K": [0.066, 0.65, 6.2, null], "900 K": [0.063, 0.63, 6.0, null]}, "conductivity_over_relaxation_time_by_axis_1e18_per_ohm_m_s": {"a": {"300 K": [0.076, 0.76, 7.1, null], "600 K": [0.074, 0.73, 7.0, null], "900 K": [0.071, 0.71, 6.8, null]}, "c": {"300 K": [0.052, 0.51, 4.7, null], "600 K": [0.05, 0.49, 4.6, null], "900 K": [0.047, 0.47, 4.4, null]}}, "fermi_level_above_the_conduction_band_bottom_eV": {"300 K": [-0.05, 0.02, 0.18, null], "600 K": [-0.15, -0.02, 0.17, null], "900 K": [-0.28, -0.09, 0.15, null]}, "conductivity_mass_in_electron_masses": {"300 K": [0.41, 0.42, 0.44, null], "600 K": [0.43, 0.43, 0.45, null], "900 K": [0.45, 0.45, 0.47, null]}, "seebeck_mass_in_electron_masses": {"300 K": [0.41, 0.41, 0.42, null], "600 K": [0.42, 0.42, 0.43, null], "900 K": [0.42, 0.42, 0.43, null]}, "highest_power_factor_over_relaxation_time_1e10_W_per_m_K2_s": {"300 K": 2.7, "600 K": 7.4, "900 K": 13}, "doping_at_that_power_factor_per_cm3": {"300 K": 2e+19, "600 K": 6e+19, "900 K": 1e+20}, "seebeck_coefficient_at_that_power_factor_microvolt_per_K": {"300 K": -129, "600 K": -136, "900 K": -138}, "gap_of_these_bands_eV": 4.79}, "ground_state": {"method": "r²SCAN", "program": "dft", "energy_above_hull_meV_per_atom": 0, "magnetic_order": "none"}, "notes_on_the_results": {"notes": ["The bands are r²SCAN's, corrected by a fit to HSE06's own levels at 44 k-points. Near the edges the fit misses a point that is left out of it by about 7 meV, on average.", "The bands have a gap of 4.79 eV, against a gap of 3.68 eV in r²SCAN with spin–orbit coupling.", "Within 0.3 eV of their bottom, the conduction bands have minima at Γ (one valley).", "A null Seebeck coefficient at one doping is where the Fermi level would lie over 0.5 eV beyond the gap, which wasn't calculated."], "on_the_method": {"known_error": "In our only tests with gaps over 1 eV in r²SCAN, on three oxides and TiCoSb, whose gaps reach 2.2 eV, it fell short of all 14 measured coefficients, typically by a third."}}, "run_times": {"this_property": ["r²SCAN+SOC single point with band energies, 2 runs (9 atoms, 96 k-points): 12 s (bands at 52 k-points) and 23 s (bands at 57 k-points) on 16 vCPUs (AMD EPYC).", "r²SCAN+SOC single point with band energies, 2 runs (9 atoms, 96 k-points): 11 s (bands at 6 k-points) and 15 s (bands at 13 k-points) on 4 vCPUs (AMD EPYC).", "Gaussian-process model of a hybrid's correction to the bands, 3 runs: 1 to 2 s each on 4 vCPUs (Intel Xeon), summing to 4 s.", "HSE06+SOC single point with band energies, 2 runs (9 atoms, 4×4×4 k-mesh, light settings): 55 s (bands at 13 k-points) and 62 s (bands at 18 k-points) on 16 vCPUs (AMD EPYC).", "BoltzTraP2, band interpolation and Boltzmann transport (9 atoms, 10 bands, 75 irreducible k-points): 13 s on 4 vCPUs (Intel Xeon).", "BoltzTraP2, band interpolation and search for valleys (9 atoms, 10 bands, 75 irreducible k-points): 5 s on 4 vCPUs (Intel Xeon).", "Together these used 44 vCPU-minutes."]}}